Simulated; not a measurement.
{"formula": "BaTiO3", "space_group": "P4mm", "property": "the elastic constants, and the bulk, shear and Young's moduli", "method": {"name": "small strains, starting from the crystal as relaxed in rev-vdW-DF2", "program": "VASP 6.6.1", "run_in": "rev-vdW-DF2", "as_run": ["VASP strained the relaxed crystal, in rev-vdW-DF2."], "in_general": "The cell is strained slightly along each independent direction, its atoms are relaxed, and the elastic constants are read from the stresses, in the ground state's own method and magnetic order. The moduli are Hill's means for a dense polycrystal at 0 K. They say how a perfect crystal gives at first, and nothing of when it yields or breaks. Our DFT code, VASP or ABINIT gives the forces and stresses, and our own scripts fit the constants to them. Outside our DFT code they also relax the atoms, and they correct VASP's stress for its cutoff."}, "notes": ["VASP strained the relaxed crystal, in rev-vdW-DF2."], "caution": "Some of these results are doubtful; see the notes after them.", "structure": {"cell": {"a": 3.979, "c": 4.082}, "sites": [["Ba", "1a", 0, 0, 0], ["Ti", "1b", 0.5, 0.5, 0.4834], ["O", "1b", 0.5, 0.5, 0.0322], ["O", "2c", 0.5, 0, 0.5197]], "relaxed_in": "rev-vdW-DF2", "starting_structure": "a measured one from the Crystallography Open Database"}, "values": {"bulk_modulus_in_GPa": null, "shear_modulus_in_GPa": null, "Young's_modulus_in_GPa": null}, "notes_on_the_results": {"notes": ["Stiffness: no reliable result. Two cells with opposite strains lie on average 0.58 meV per atom lower than they would if their stress were linear in the strain, so the stresses give no reliable elastic constants. That happens where the atoms are about to shift off their places, and any strain of that kind tips them.", "A linear fit to the stresses all the same gives, in GPa, C₁₁ = 287, C₁₂ = 104, C₁₃ = 86.5, C₃₃ = 134, C₄₄ = 86.5, C₆₆ = 124 (atoms relaxed under strains of about 1%, x along a and y in the plane of a and b). Hill's mean of those gives a bulk modulus of 130 GPa and a shear modulus of 82.7 GPa. These numbers may be far off, and don't count as results."]}, "run_times": {"this_calculation": ["The learned potential PET-OMat, finite-difference Hessian to precondition DFT's relaxation, 5 runs (5 atoms): 8 to 10 s each on 4 vCPUs (AMD EPYC), summing to 45 s.", "VASP, rev-vdW-DF2 relaxation in a fixed cell for the elastic constants, 5 runs (5 atoms, 250 k-points): from 18 s (1 step) to 4.1 min (9 steps) on 16 vCPUs, summing to 10 min.", "Together these used 2.8 vCPU-hours."]}}